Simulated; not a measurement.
{"formula": "CaPdF4", "space_group": "I-4m2", "property": "refractive index and optical absorption", "method": {"name": "r²SCAN by independent particles, moved to HSE06's gap, without excitons, local fields, phonons or spin–orbit coupling", "program": "dft", "known_error": "In our tests on 54 crystals with direct gaps over 1.2 eV, it missed the refractive index measured below the gap by 3% on average, while Abbe numbers were about a quarter too high, and absorption near the edge was often only half the measured."}, "notes": ["If this gap lies between the filled and the empty d levels of Pd, excitations within that shell can absorb light far below it.", "The onsets share the error of HSE06's gap. We have no test on such crystals, and in our tests on nine compounds of Pd, Pt or Ir without moments, none an oxide, fluoride or chloride, HSE06 missed the measured gap by 0.3 eV on average, either way.", "Coordinates of k are in the reciprocal axes of the conventional cell.", "The remaining notes are on the crystal's structure and ground state.", "In our tests on compounds of Rh, Ir, Pd, Pt or Au with oxygen or a halogen, the gap in r²SCAN was typically 30 to 50% narrower than HSE06's, which may itself be too wide."], "caution": "The crystal's structure or ground state is in some doubt; see the notes after the results.", "values": {"refractive_index_at_long_wavelengths": 1.62, "electronic_permittivity": 2.63, "refractive_index_at_589_nm": 1.64, "refractive_index_at_589_nm_by_polarisation": {"across c": 1.69, "along c": 1.55}, "birefringence_at_long_wavelengths": 0.131, "birefringence_at_589_nm": 0.139, "abbe_number": 37, "onset_of_direct_absorption_at_1_per_μm_eV": 4.14, "onset_above_band_gap_eV": 0.12, "onset_of_direct_absorption_at_10_per_μm_eV": 4.36, "direct_absorption_at_589_nm_per_μm": 0, "efficiency_of_an_ideal_solar_cell_0.5_μm_thick_by_direct_absorption_percent": 0.0}, "structure": {"cell": {"a": 5.649, "c": 5.467}, "sites": [["Ca", "2a", 0, 0, 0], ["Pd", "2c", 0, 0.5, 0.25], ["F", "8h", 0.2457, 0.7457, 0.25]], "relaxed_in": "r²SCAN", "starting_structure": "a calculated one from the Alexandria database"}, "ground_state": {"method": "r²SCAN", "program": "dft", "energy_above_hull_meV_per_atom": 131, "magnetic_order": "none"}, "notes_on_the_results": {"notes": ["Every transition is moved up by 1.83 eV, which makes the least direct gap 4.14 eV, as in HSE06. The band gap in HSE06 is 4.01 eV, and without phonons nothing is absorbed between the two.", "The transition across r²SCAN's least direct gap, at the zone-boundary point k = (0.5, 0.5, 0.5), is weak: its Kane energy 2|p|²/m is 0.14 eV, as a mean over polarisations (0.00 across c and 0.43 along c). No transition at that point up to 3.0 eV higher has a mean Kane energy of 1 eV.", "The polarisations' onsets lie close together: their spread, from where one reaches 1 per μm to where all do, is 0.07 eV.", "Up to 11 eV, the mean ε₂, smoothed by 0.1 eV, has peaks of 0.89 at 4.4 eV and 4.8 at 8.2 eV.", "The remaining notes are on the crystal's structure and ground state.", "Another structure of this formula, one from the Materials Project in space group I4/mcm, lies 123 meV per atom below the crystal."]}, "run_times": {"this_property": ["HSE06 single point with band energies (6 atoms, 5×5×5 k-mesh, bands at 5 k-points): 12 s on 16 vCPUs (AMD EPYC).", "r²SCAN single point with independent-particle optics (6 atoms, 192 k-points, 58 bands, k·p interpolation between the k-points): 22 s on 4 vCPUs (AMD EPYC).", "r²SCAN single point with independent-particle optics (6 atoms, 192 k-points, 1 k-point for the optics, 20 empty bands): 9 s on 4 vCPUs (AMD EPYC).", "Together these used 5.3 vCPU-minutes."]}}